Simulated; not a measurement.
{"formula": "K2Be(C2O4)2", "space_group": "Pnma", "property": "refractive index and optical absorption", "method": {"name": "r²SCAN by independent particles, moved to HSE06's gap, without excitons, local fields, phonons or spin–orbit coupling", "program": "dft", "known_error": "In our tests on 54 crystals with direct gaps over 1.2 eV, it missed the refractive index measured below the gap by 3% on average, while Abbe numbers were about a quarter too high, and absorption near the edge was often only half the measured."}, "notes": ["Local fields, which are strong in a molecule or a molecular ion, would lower the index most along its bonds, and can halve the birefringence, though they hardly changed a carbonate's.", "The remaining notes are on the crystal's structure and ground state.", "The gap in r²SCAN is typically 20 to 30% too narrow, by our tests."], "values": {"refractive_index_at_long_wavelengths": 1.56, "electronic_permittivity": 2.42, "refractive_index_at_589_nm": 1.57, "refractive_index_at_589_nm_by_polarisation": {"along a": 1.6, "along b": 1.48, "along c": 1.63}, "birefringence_at_long_wavelengths": 0.136, "birefringence_at_589_nm": 0.145, "abbe_number": 53, "onset_of_direct_absorption_at_1_per_μm_eV": 5.36, "onset_above_band_gap_eV": 0.06, "onset_of_direct_absorption_at_10_per_μm_eV": 6.11, "direct_absorption_at_589_nm_per_μm": 0, "efficiency_of_an_ideal_solar_cell_0.5_μm_thick_by_direct_absorption_percent": 0.0}, "structure": {"cell": {"a": 13.329, "b": 8.903, "c": 6.63}, "sites": [["K", "8d", 0.1044, 0.0019, 0.1887], ["Be", "4c", 0.2443, 0.25, 0.9221], ["C", "4c", 0.0907, 0.25, 0.7373], ["C", "4c", 0.1801, 0.25, 0.5863], ["C", "8d", 0.1436, 0.6627, 0.6775], ["O", "4c", 0.0032, 0.25, 0.6817], ["O", "4c", 0.1224, 0.25, 0.9217], ["O", "4c", 0.1681, 0.25, 0.4034], ["O", "4c", 0.2649, 0.25, 0.6807], ["O", "8d", 0.092, 0.5878, 0.7918], ["O", "8d", 0.2037, 0.6106, 0.5407]], "relaxed_in": "r²SCAN", "starting_structure": "a measured one from the Crystallography Open Database"}, "ground_state": {"method": "r²SCAN", "program": "dft", "energy_above_hull_meV_per_atom": 51, "magnetic_order": "none"}, "notes_on_the_results": {"notes": ["Every transition is moved up by 1.34 eV, which makes the least direct gap 5.29 eV, as in HSE06. That is also its band gap.", "The transition across r²SCAN's least direct gap, at Γ, is forbidden or nearly so: its Kane energy 2|p|²/m is under 0.01 eV. The first transition at that point whose mean Kane energy is 1 eV or more lies 2.02 eV higher.", "The polarisations' onsets lie close together: their spread, from where one reaches 1 per μm to where all do, is 0.05 eV.", "Up to 12 eV, the mean ε₂, smoothed by 0.1 eV, has 7 peaks, of which the lowest in energy and the most prominent are 0.30 at 5.6 eV, 1.4 at 6.2 eV, 5.7 at 7.4 eV and 2.6 at 10.3 eV.", "The onsets share the error of HSE06's gap. In our tests on crystals other than halides to which it gave 4 to 6 eV, HSE06 missed 14 measured band gaps by 0.4 eV on average, nearly always too narrow, and 28 edges of absorption by as much, either way."]}, "run_times": {"this_property": ["HSE06 single point with band energies (60 atoms, 8 k-points, bands at 4 k-points): 35 s on 32 vCPUs (AMD EPYC).", "r²SCAN single point with independent-particle optics (60 atoms, 36 k-points, 18-point k-mesh for the optics, 339 bands, k·p interpolation between the k-points): 60 s on 16 vCPUs (AMD EPYC).", "r²SCAN single point with independent-particle optics (60 atoms, 36 k-points, 1 k-point for the optics, 100 empty bands): 38 s on 16 vCPUs (AMD EPYC).", "Together these used 45 vCPU-minutes."]}}